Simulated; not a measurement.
{"film": "amorphous Ga₂O₃", "defect": "one added O", "series": "Added O atoms in amorphous Ga₂O₃, from site to site", "method": "Plane-wave PAW DFT in our DFT code, at the one k-point (¼, ¼, ¼) and at the film's own fixed lattice. r²SCAN found the structures, with the middle of a smooth cutoff at 330 eV in the searches and then at 540 eV. HSE06, DD-PBE0 and HISS are single points at those structures, at 510 eV. DD-PBE0 has 1/ε∞ = 0.307 of exact exchange, by the film's calculated ε∞, and HISS is a double range-separated hybrid. An even number of electrons was relaxed without spin, and then tested for a lower magnetic state in r²SCAN, but in the hybrids only at a peroxide's saddles with a narrow gap. \"HSE06, relaxed\" is no single point, but has each structure converged again in HSE06. At each charge DFT relaxed starting structures about the site. Where a first round of those gave a form of the wanted sort, with an even number of electrons, a learned potential proposed more. The lowest form of that sort was taken, which needn't be the lowest in the cell. Where hops were searched, it then settled, step by step, into any lower minimum that it reaches with its charge kept, either over less than 0.2 eV or, if that minimum is no hop away, by a way no higher than its lowest hop. The film wasn't annealed about it. At −2 the added O is an oxide ion like the rest, and is taken to be the one that is left over when all O are matched to the perfect film's sites by the least movement. At 0 two O are bonded, as a peroxide. The first starts lay within about 3.5 Å of the chosen O, and were followed wherever they relaxed to. The charge −1, which has one hole within 4.2 Å of the added O, was searched from their forms. A single hole counts as trapped if two atoms have at least 0.45 of its spin in r²SCAN, by Hirshfeld's moments. r²SCAN tends to spread a hole, and to distort the film too little about it. It may find none where a hybrid would, and the hybrids' single points may bind one too weakly. That, or a missed form, would make the correlation energy U too low. So a hole was also relaxed in HSE06 directly, with the metals pushed back from one O near the defect, and the spin set there. It began from r²SCAN's lowest minimum, or from the form with no hole, and r²SCAN's starts may include its result. In \"HSE06, relaxed\", levels and comparisons between sites take the lower of the two forms, unless that hole went over 4.2 Å away. Where it's over 0.1 eV the lower, those comparisons leave out the other methods' values that involve this charge, as a film's means always do. They leave out those values in every method where HSE06's hole didn't stay at the defect, and r²SCAN's lies over 0.2 eV above one that spread or went elsewhere. A formation energy has the Fermi level at the same method's conduction edge, counts O from ½O₂ at rest, and has Kumagai and Oba's correction for a charge's images. A level (q/q′) is the Fermi level at which those charges' lowest forms tie. Unless they say otherwise, levels are counted from the same method's conduction edge in the perfect cell, with its atoms at rest, so a positive one is in the band. The valence edge is that cell's highest filled level, and a level under it means that the holes would rather be in the band. Two charges' forms may lie at different places, and what is calculated from both then includes the energy of that move. The edges are from a 2×2×2 mesh through Γ. Electrons that spread over more than a quarter of the atoms are the band's, and give no value. Atoms' charges and spins, lengths and harmonic wavenumbers are r²SCAN's, the last with all but the defect's own atoms held. A free energy adds the ideal gases, those atoms' modes and an O₂'s spin states, less the chosen O's three modes for each O of the film that those atoms include or replace, and no other change in the film's vibrations or edges. To see whether the glass itself had relaxed, each of r²SCAN's forms was undone and relaxed, which can miss a gain. A form one hop away wasn't, and may include one. It's the end of a hop that was recorded, and others may end lower. In, Ga and Zn count as bonded to O, F or N within 2.65, 2.35 and 2.5 Å, and to Cl within 0.35 more. Two anions are bonded within 2.1 Å, or 2.3 with Cl. A metal's count of O leaves out an added O₂. Its bond to O is broken or made if it passes that length by 0.15 Å on both sides. Coordinates are in Å from the middle of the defect's anions, or from the O that has most of a lone hole, as are a form's distances to the chosen site and to other forms. The film's change leaves out any atom that is added or taken out, with its bonds.", "film's_making": "The film is modelled by 8 cubic, periodic and stoichiometric cells of 180 atoms, with no surface and no hydrogen of their own. A learned potential cooled each from a melt, at 10 K/ps from 1,900 to 700 K, at no pressure. r²SCAN relaxed the cells to zero pressure, though a cube keeps a shear stress of about 1 GPa, and aged them: it put a vacancy (neutral, and +2) or a proton at each O, or a hydride beside each metal atom, relaxed, undid that and relaxed again, and kept any form that was over 0.04 eV lower with no O–O or metal–metal bond. A wider search can still find lower ones. A sputtered or ALD film isn't made so, and its structure may differ.", "known_errors": "At 30 sites of ten such defects in three compositions, r²SCAN's search was repeated with up to twice the starts and other random shakes. Of their 55 forms, 51 kept their energy within 0.05 eV. The other four differed by 0.3 to 0.5 eV (20 to 35% of r²SCAN's mean gap), two each way, so a search can miss a lower form. In cells four times as large, relaxed again in r²SCAN at the lower cutoff and with no new search, 55 formation energies moved by 0.13 eV, and 39 levels by 0.12 (root mean squares; both about 9% of that gap). Those of charged added O, of two holes and of two trapped electrons moved by up to 0.5. At the same structures, 16 r²SCAN levels differed in VASP by 0.04 eV, and 47 formation energies by 0.08 (root mean squares; 3 and 6% of that gap). From each method's conduction edge, 27 two-electron levels of added O, and of N, F or Cl in an O's place, lay on average 0.60 eV higher in r²SCAN than in the RPA with G₀W₀'s edge, and 0.42 higher in HSE06 (20 and 14% of G₀W₀'s gap). DD-PBE0's and HISS's differed from the RPA's by 2 and 4% of it (root mean squares).", "lab_check": "No energy or level of this defect in an amorphous film was compared with a measurement, so those and their trends with composition are unchecked. We found no sound measured energy of a peroxide of In, Ga or Zn. In crystals, the enthalpies of making Li₂O₂, SrO₂ and BaO₂ from their metals' oxides and O₂ were compared with measured ones, at 298 K and with r²SCAN's harmonic modes. HSE06's were too high by 0.29 eV for each added O (a root mean square; 49% of their size), which misses our bar of 0.2 eV, DD-PBE0's by 49%, HISS's by 41% and r²SCAN's by 27%. HSE06's changes between metals were off by 17% of the measured changes, within our bar of 50%. HSE06's gap of amorphous InGaZnO₄ is 21% under measured ones, and DD-PBE0's and HISS's are 8 to 9% over.", "cell": {"atoms": "Ga72 O108", "side_Å": 12.96, "film's_density_g/cm³": 5.26}, "site": "cell 8, site 156, an O that was chosen at random, apart from its cell's others", "cell's_gap_eV": {"r²SCAN": 2.52, "HSE06": 3.67, "DD-PBE0": 4.97, "HISS": 4.71, "HSE06, relaxed": 3.71}, "calculated_static_permittivity_in_the_correction": 11.1, "charges": [{"charge": "0", "starting_structures": "51", "it_is": "a peroxide ion", "bonds": ["O–O at 1.472 Å"], "its_anions": [{"atom": "O", "its_metals_(and_how_many_O_each_has)": "Ga at 1.88 Å (4 O), Ga at 2.08 Å (5 O)", "Bader_charge_e": -0.72}, {"atom": "O", "its_metals_(and_how_many_O_each_has)": "Ga at 1.88 Å (5 O), Ga at 2.01 Å (5 O)", "Bader_charge_e": -0.71}], "from_the_chosen_site_Å": 2.55, "film's_change": {"furthest_move": "O by 0.67 Å", "move_over_0.5_Å": "2 O", "bonds_broken": "3 Ga–O"}, "atoms_within_3.5_Å_xyz": "O -0.73 0.03 0.05; O 0.73 -0.03 -0.05; Ga 0.90 -1.56 1.03; Ga -1.40 -0.45 -1.64; Ga 1.24 1.30 -1.48; Ga -1.56 0.44 1.91; O -0.12 0.53 -2.52; O -0.08 -0.72 2.48; O -0.46 -2.81 0.77; O -2.32 1.90 0.97; O 1.09 2.94 -0.66; O 0.18 2.25 2.48; O -2.72 -1.10 1.75; O -3.03 0.32 -1.60; O 3.00 0.84 -1.48", "its_own_atoms'_wavenumbers_cm⁻¹": [910, 634, 579, 292, 229, 199], "formation_energy_eV": {"r²SCAN": 0.96, "HSE06": 1.15, "DD-PBE0": 1.15, "HISS": 1.1, "HSE06, relaxed": 1.14}, "to_add_for_a_free_energy_eV": {"against": "0.2 bar of O₂"}}, {"charge": "−1", "starting_structures": "9, of which 8 trapped their charge on other atoms", "its_anions": [{"atom": "O", "its_metals_(and_how_many_O_each_has)": "Ga at 1.82 Å (4 O), Ga at 1.98 Å (5 O), Ga at 1.99 Å (5 O)", "Bader_charge_e": -1.16, "spin": 0.29}], "atoms_with_at_least_0.1_of_the_hole's_spin": [{"atom": "O", "its_metals_(and_how_many_O_each_has)": "Ga at 1.85 Å (5 O), Ga at 1.86 Å (5 O)", "Bader_charge_e": -0.92, "spin": 0.63, "is_the_defect's_own_atom": false}, {"atom": "O", "its_metals_(and_how_many_O_each_has)": "Ga at 1.82 Å (4 O), Ga at 1.98 Å (5 O), Ga at 1.99 Å (5 O)", "Bader_charge_e": -1.16, "spin": 0.29, "from_the_first_Å": 2.22, "is_the_defect's_own_atom": true}], "from_the_chosen_site_Å": 2.35, "film's_change": {"furthest_move": "O by 1.19 Å", "move_over_0.5_Å": "1 O", "bonds_broken": "2 Ga–O"}, "atoms_within_3.5_Å_xyz": "O 0.00 0.00 0.00; Ga -0.48 -0.19 -1.74; Ga 1.52 -0.96 0.83; Ga -0.81 0.70 1.68; O 2.17 0.46 -0.16; O 0.70 -0.32 2.42; O 0.48 -2.54 0.64; O -1.36 2.23 0.71; O -1.97 -0.86 1.67; O 0.78 0.83 -2.63; O -2.11 0.62 -1.85; Ga 2.16 1.59 -1.64; Ga -0.98 -2.43 1.78; O -0.75 -1.83 -2.51; Ga -2.68 2.00 -0.58", "formation_energy_eV": {"r²SCAN": -0.45, "HSE06": -0.32, "DD-PBE0": -0.9, "HISS": -0.81, "HSE06, relaxed": -0.36}, "of_which_the_images'_correction_in_r²SCAN_eV": 0.11, "the_hole_as_it_relaxed_in_HSE06_directly,_with_that_method's_lengths_and_spins": {"its_anions": [{"atom": "O", "its_metals_(and_how_many_O_each_has)": "Ga at 1.87 Å (4 O), Ga at 1.93 Å (5 O), Ga at 2.13 Å (5 O)", "spin": 0.48}], "atoms_with_at_least_0.1_of_the_hole's_spin": [{"atom": "O", "its_metals_(and_how_many_O_each_has)": "Ga at 1.87 Å (4 O), Ga at 1.93 Å (5 O), Ga at 2.13 Å (5 O)", "spin": 0.48, "is_the_defect's_own_atom": true}, {"atom": "O", "its_metals_(and_how_many_O_each_has)": "Ga at 1.92 Å (5 O), Ga at 1.95 Å (5 O), Ga at 1.96 Å (5 O)", "spin": 0.35, "from_the_first_Å": 2.18, "is_the_defect's_own_atom": false}], "from_the_chosen_site_Å": 3.01, "from_the_other_charges'_forms_Å": {"0": 2.2, "−2": 0.3}, "film's_change": {"furthest_move": "Ga by 0.78 Å", "move_over_0.5_Å": "1 Ga and 4 O", "bonds_broken": "3 Ga–O", "bonds_made": "1 Ga–O"}, "formation_energy_eV": {"HSE06, relaxed": 0.06}}}, {"charge": "−2", "starting_structures": "39", "it_is": "an oxide ion", "its_anions": [{"atom": "O", "its_metals_(and_how_many_O_each_has)": "Ga at 1.85 Å (4 O), Ga at 1.91 Å (4 O), Ga at 1.94 Å (5 O)", "Bader_charge_e": -1.32}], "from_the_chosen_site_Å": 2.72, "film's_change": {"furthest_move": "O by 0.92 Å", "move_over_0.5_Å": "4 O and 2 Ga", "bonds_broken": "4 Ga–O", "bonds_made": "2 Ga–O"}, "atoms_within_3.5_Å_xyz": "O 0.00 0.00 0.00; Ga -1.79 -0.39 0.26; Ga 0.48 1.19 1.42; Ga 0.75 0.24 -1.77; O -1.22 -0.75 2.01; O -0.87 1.12 -2.11; Ga 0.16 -1.97 1.66; O 2.44 0.54 -0.71; O 1.53 -2.15 0.42; O -0.16 2.66 0.42; O 1.86 -0.01 2.04; Ga 2.78 -0.75 0.51; O -2.78 1.06 -0.23; Ga -1.53 2.43 -0.85; O 0.42 -1.38 -2.67; O -2.49 -1.89 -0.46", "its_own_atoms'_wavenumbers_cm⁻¹": [659, 558, 372], "formation_energy_eV": {"r²SCAN": -2.46, "HSE06": -2.67, "DD-PBE0": -3.77, "HISS": -3.63, "HSE06, relaxed": -2.71}, "of_which_the_images'_correction_in_r²SCAN_eV": 0.45, "to_add_for_a_free_energy_eV": {"against": "0.2 bar of O₂"}}], "between_the_charges'_forms_in_r²SCAN_Å": {"0 and −1": 1.0, "0 and −2": 2.2, "−1 and −2": 1.2}, "levels_from_the_conduction_edge_eV": {"(0/−2)": {"r²SCAN": -1.71, "HSE06": -1.91, "DD-PBE0": -2.46, "HISS": -2.36, "HSE06, relaxed": -1.93}, "(0/−1)": {"r²SCAN": -1.4, "HSE06": -1.48, "DD-PBE0": -2.05, "HISS": -1.91, "HSE06, relaxed": -1.5}, "(−1/−2)": {"r²SCAN": -2.01, "HSE06": -2.35, "DD-PBE0": -2.87, "HISS": -2.82, "HSE06, relaxed": -2.35}}, "those_levels_over_the_valence_edge_eV": {"(0/−2)": {"r²SCAN": 0.81, "HSE06": 1.76, "DD-PBE0": 2.51, "HISS": 2.35, "HSE06, relaxed": 1.78}, "(0/−1)": {"r²SCAN": 1.11, "HSE06": 2.2, "DD-PBE0": 2.92, "HISS": 2.81, "HSE06, relaxed": 2.2}, "(−1/−2)": {"r²SCAN": 0.51, "HSE06": 1.32, "DD-PBE0": 2.1, "HISS": 1.89, "HSE06, relaxed": 1.35}}, "correlation_energy_U,_the_second_electron's_level_less_the_first's_eV": {"r²SCAN": -0.6, "HSE06": -0.88, "DD-PBE0": -0.82, "HISS": -0.91, "HSE06, relaxed": -0.85}, "stablest_of_these_charges_at_the_conduction_edge,_before_any_hop": {"r²SCAN": "−2", "HSE06": "−2", "DD-PBE0": "−2", "HISS": "−2", "HSE06, relaxed": "−2"}, "those_methods_agree_on_it": true, "notes": ["At charge −1, r²SCAN's search also reached a form that is 0.21 eV lower, but isn't counted, as it traps its charge on other atoms."], "note_on_the_runs": "A run of rough relaxations has up to four, with the time of all and the steps of the longest.", "run_times": ["rough r²SCAN relaxations of a search, in our DFT code, 37 runs (180 to 181 atoms): 152 to 1,461 s each on 4 vCPUs (AMD EPYC, Intel Xeon).", "relaxations with a learned potential, and not DFT, 2 runs (181 atoms): 7 to 10 s each on one shared H100.", "r²SCAN relaxation and single point, in our DFT code, 4 runs (180 to 181 atoms): 269 to 811 s each on 8 vCPUs (AMD EPYC, Intel Xeon).", "single points in HSE06, DD-PBE0, HISS, with the search for lower states, in our DFT code, 3 runs (181 atoms): 57 to 115 s each on one H100.", "HSE06 relaxation and single point, in our DFT code, 4 runs (181 atoms): 22 to 82 s each on one H100.", "r²SCAN force constants by finite differences, in our DFT code, 3 runs (180 to 181 atoms): 308 to 826 s each on 8 vCPUs (AMD EPYC, Intel Xeon).", "the molecule O₂ in each method, in our DFT code (2 atoms): 46 s on one H200.", "rough r²SCAN relaxations of a search, in our DFT code (180 atoms): 46 s on 8 vCPUs (AMD EPYC).", "single points in HSE06, DD-PBE0, HISS, with the search for lower states, in our DFT code (180 atoms): 50 s on one H200.", "HSE06 relaxation and single point, in our DFT code (180 atoms): 30 s on one H200.", "single points in r²SCAN, HSE06, DD-PBE0, HISS, with the search for lower states, in our DFT code (180 atoms): 123 s on one H200.", "single points in HSE06, with the search for lower states, in our DFT code (180 atoms): 40 s on one H200."]}